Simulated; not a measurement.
{"formula": "Dy4O4(BO3)Cl", "space_group": "P2_1/c", "property": "band gap", "method": {"name": "HSE06, without phonons or spin–orbit coupling", "program": "our DFT code"}, "notes": ["HSE06's band edges were sought on its k-mesh, at points where the ground state's bands lie at or near their edges, and where its own levels pointed to a narrower gap. So a place that symmetry doesn't fix is usually taken from those bands, and is only rough.", "Real 4f levels can lie within the gap, and absorb light below it.", "Coordinates of k are in the reciprocal axes of the conventional cell.", "The remaining notes are on the crystal's structure and ground state.", "Dy is calculated as trivalent, with its 4f electrons held in the core, so their moment and levels are left out. Its PAW file is pslibrary's, regenerated with an added f projector that was set by agreement with VASP."], "values": {"band_gap_eV": 6.4, "gap_type": "indirect", "valence_top_at": "Γ", "conduction_bottom_at": "near k = (0.42, 0, −0.53)", "least_direct_gap_eV": 6.44, "least_direct_gap_at": "Γ"}, "structure": {"cell": {"a": 8.575, "b": 8.002, "c": 12.219, "beta": 120.12}, "sites": [["Dy", "4e", 0.0711, 0.1396, 0.4202], ["Dy", "4e", 0.0754, 0.6172, 0.4087], ["Dy", "4e", 0.2977, 0.1244, 0.7793], ["Dy", "4e", 0.3193, 0.6141, 0.7801], ["B", "4e", 0.3686, 0.1314, 0.0866], ["O", "4e", 0.0395, 0.1222, 0.5971], ["O", "4e", 0.0738, 0.6212, 0.5928], ["O", "4e", 0.1796, 0.1175, 0.2826], ["O", "4e", 0.19, 0.6376, 0.2738], ["O", "4e", 0.2743, 0.1104, 0.9575], ["O", "4e", 0.3835, 0.2099, 0.6332], ["O", "4e", 0.4364, 0.502, 0.6662], ["Cl", "4e", 0.3836, 0.6515, 0.0328]], "relaxed_in": "r²SCAN", "starting_structure": "a calculated one from the Materials Project"}, "ground_state": {"method": "r²SCAN", "program": "our DFT code", "energy_above_hull_meV_per_atom": 0, "band_gap_eV": 5.33, "magnetic_order_without_4f_moments": "none"}, "notes_on_the_results": {"on_the_method": {"known_error": "In our tests on 19 crystals other than halides to which it gave over 6 eV, HSE06 missed the measured gap, mostly an edge of absorption, by 0.65 eV on average, and was usually too narrow."}}, "run_times": {"this_property": ["Our DFT code, HSE06 single point with band energies (52 atoms, 8 k-points, bands at 6 k-points): 7.1 min on 32 vCPUs (AMD EPYC)."]}}